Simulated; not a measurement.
{"formula": "LiInO2", "space_group": "I4_1/amd", "property": "dielectric response", "method": {"name": "r²SCAN perturbation theory, at 0 K", "program": "dft", "known_error": "In our tests against measurements, in r²SCAN, electronic permittivities of main-group and closed-shell compounds were typically 4% too high (65 crystals), and static ones from 20 to 40 were 16% off (20, mostly measured at room temperature)."}, "notes": ["The indices and the reflectance, at normal incidence, hold well below the gap and above the vibrations, and the polarisability is by Clausius and Mossotti's relation. A single permittivity is a mean over directions, and the single index and the reflectance follow from the mean electronic permittivity. The principal indices are listed lowest first, and the birefringence is their spread.", "Tensors have x along a and y in the plane of a and b, and a Born tensor is that of the atom at its site's listed position, with a row for each direction of the field.", "The listed frequencies are harmonic, at Γ and transverse, with each degenerate set given once. Stability away from Γ wasn't calculated.", "The remaining notes are on the crystal's structure and ground state.", "The gap in r²SCAN is typically 20 to 30% too narrow, by our tests."], "values": {"static_permittivity": 21.8, "electronic_permittivity": 3.96, "ionic_permittivity": 17.8, "refractive_index": 1.99, "principal_refractive_indices": [1.989, 1.992, 1.992], "birefringence": 0.003, "reflectance_below_the_gap": 0.11, "electronic_polarisability_Å3_per_formula_unit": 5.17, "static_permittivity_tensor": [[16.9, 0, 0], [0, 16.9, 0], [0, 0, 31.5]], "electronic_permittivity_tensor": [[3.97, 0, 0], [0, 3.97, 0], [0, 0, 3.96]], "born_charges_e": [{"site": "Li", "mean": 1.11, "tensor": [[1.09, 0, 0], [0, 1.09, 0], [0, 0, 1.15]]}, {"site": "In", "mean": 3.28, "tensor": [[3.36, 0, 0], [0, 3.36, 0], [0, 0, 3.11]]}, {"site": "O", "mean": -2.19, "tensor": [[-2.81, 0, 0], [0, -1.64, 0], [0, 0, -2.13]]}], "infrared_active_frequencies_cm-1": [139, 223, 326, 333, 509], "permittivity_that_each_adds": [7.67, 7.31, 0.04, 1.52, 1.28], "other_optical_frequencies_cm-1": [130, 145, 220, 265, 349, 376, 408, 498, 562], "highest_polar_longitudinal_frequency_cm-1": 672}, "structure": {"origin_choice": 2, "cell": {"a": 4.325, "c": 9.319}, "sites": [["Li", "4a", 0, 0.75, 0.125], ["In", "4b", 0, 0.25, 0.375], ["O", "8e", 0, 0.25, 0.141]], "relaxed_in": "r²SCAN", "starting_structure": "a calculated one from the Materials Project"}, "ground_state": {"method": "r²SCAN", "program": "dft", "energy_above_hull_meV_per_atom": 0, "magnetic_order": "none"}, "notes_on_the_results": {"notes": ["Of the 17.8 that the ions add to the mean permittivity, 7.67 comes from the vibration at 139 cm⁻¹ (kinetic energy 90% Li), 7.31 from that at 223 cm⁻¹ (78% O and 14% Li) and 1.52 from that at 333 cm⁻¹ (70% O and 25% In). The polar vibrations' mean frequency, weighted by what each adds and taken over inverse squares, is 178 cm⁻¹.", "The lowest optical vibration's kinetic energy is 52% Li, 36% In and 12% O, and the highest one's 96% O.", "The structure's symmetry forbids piezoelectricity."]}, "run_times": {"this_property": ["r²SCAN DFPT Γ-point phonons, permittivity and Born charges with their ground state (8 atoms, 128 k-points, further k-points of its own for the field's response): 27 s on 4 vCPUs (Intel Xeon)."]}}